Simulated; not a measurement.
{"formula": "AgZn2InTe4", "space_group": "I-42m", "property": "point defect", "of": {"defect": "Zn on Ag's site"}, "method": {"name": "r²SCAN+rVV10 supercell at one k-point, searched from several starting structures in PBEsol, corrected for its size, and set against HSE06's band edges", "program": "VASP 6.6.1, with our DFT code for the band edges and the permittivity, and pydefect 0.10.1 for the correction"}, "notes": ["Charges from +1 to −1 were calculated, in a supercell of 48 atoms whose images lie 11.7 Å apart. There, at one mean-value k-point, away from Γ, VASP relaxed eleven defect structures with PBEsol, and then, with r²SCAN+rVV10, the best at each charge that the defect held. A relaxation stops, often at its first step in the second functional, once it is predicted to gain under 4 meV more in the first or 8 meV in the second, and that gain is counted. One that runs out of steps may have up to 50 meV left. The size correction (after Kumagai and Oba) uses a static permittivity of 11.1 to 11.4 by axis.", "Only the nearest neighbours are listed, so longer bonds may be left out.", "The remaining notes are on the crystal's structure and ground state.", "r²SCAN+rVV10 puts Cu's and Ag's filled d levels too high, so such a compound's gap is typically 0.6 to 1.1 eV too narrow, and can close.", "With spin–orbit coupling a gap in r²SCAN+rVV10 is usually too narrow, so it needn't be nearer the real one than the gap without."], "structure": {"cell": {"a": 6.259, "c": 12.526}, "sites": [["Ag", "2a", 0, 0, 0], ["Zn", "4d", 0, 0.5, 0.25], ["In", "2b", 0, 0, 0.5], ["Te", "8i", 0.2472, 0.2472, 0.1335]], "relaxed_in": "r²SCAN+rVV10", "starting_structure": "a calculated one from the Materials Project"}, "values": {"host_band_gap_eV": 1.53, "stable_charges": [1, 0], "transition_levels": [{"charges": "+1/0", "above_valence_band_eV": 1.52, "below_conduction_band_eV": 0.01, "kind": "shallow donor"}], "formation_energy_with_fermi_level_at_valence_band_top_eV": {"+1": -0.44, "0": 1.08, "-1": 2.99}, "formation_energy_with_fermi_level_in_mid_gap_eV": 0.33, "growth_for_these_energies": {"favours_the_defect": "most", "chemical_potentials_from_elements_at_0_K_eV": {"Zn": -0.71, "Ag": 0.0}, "in_equilibrium_with": ["the phases into which the crystal would decompose, in its place", "elemental Ag", "solid AgInTe₂ from the Materials Project", "solid ZnIn₂Te₄ from the Materials Project"]}, "opposite_growth": {"chemical_potentials_from_elements_at_0_K_eV": {"Zn": -1.07, "Ag": -0.12}, "in_equilibrium_with": ["the phases into which the crystal would decompose, in its place", "elemental Te", "solid ZnTe from the Materials Project", "solid Ag₂Te from the Materials Project"], "adds_to_formation_energy_eV": 0.24}}, "ground_state": {"method": "r²SCAN+rVV10", "program": "our DFT code", "energy_above_hull_meV_per_atom": 10, "magnetic_order": "none"}, "notes_on_the_results": {"notes": ["Aligned by the mean electrostatic potential, HSE06's valence-band top lies 0.26 eV below r²SCAN+rVV10's, and its conduction-band bottom 0.20 eV above r²SCAN+rVV10's, whose gap is 1.07 eV with the supercell's settings. These values leave out spin–orbit coupling, which narrows the ground state's gap by 0.24 eV. Unless it is said below, a deep level stays put while those edges move, so its depth changes by that edge's shift.", "The level (+1/0) is shallow: no deeper state of its electron was found by a search that began in PBEsol, and a hydrogen-like model with a calculated band mass of 0.11 free-electron masses binds it by roughly 0.012 eV. No negative state was found to be stable in the gap (though the crossing (+1/−1) lies only 0.18 eV inside the conduction band).", "At a charge of +1, it has 4 Te at 2.68 Å, where Ag had 4 Te at 2.75 Å.", "At a charge of −1 it or the atoms near it can rearrange, but the best such structure that was found misses being stable by 0.38 eV where it comes nearest: it has 4 Te at 2.59 to 2.68 Å, where Ag had 4 Te at 2.75 Å, and one In atom has moved 1.7 Å off its site.", "These energies put the crystal 10 meV per atom above its competing phases of other formulas, which is within the functional's error, so it is taken as level with them, which narrows the chemical potentials' range or fixes them.", "At a charge of −1 the extra electrons spread widely from each of the search's usual starting structures that settled in PBEsol, whose conduction band lies too low. So four distorted starting structures were relaxed again at a k-point where that band lies 0.25 eV higher. The lowest structure that kept those electrons localised was relaxed in r²SCAN+rVV10 at the usual k-point, and kept them there too.", "With the Fermi level less than 0.44 eV above the valence-band top its energy is below zero, so it would form until it had pushed the Fermi level back."], "on_the_method": {"known_error": "This sort of defect wasn't checked systematically, but donors' levels deeper than 0.1 eV were 0.4 eV from measured ones on average, and anion vacancies' 0.6 eV; formation energies were 0.5 eV off for Schottky and Frenkel pairs, nearly all in halides, and a like calculation of neutral oxygen vacancies was 0.8 eV off."}}, "run_times": {"this_property": ["Our DFT code, r²SCAN single point, 2 runs (8 atoms): 7 s (36 k-points) and 28 s (147 k-points) on 4 vCPUs.", "Our DFT code, r²SCAN single point with band energies, 2 runs (8 atoms, 36 k-points): 11 s (bands at 10 k-points) and 14 s (bands at 39 k-points) on 4 vCPUs (Intel Xeon 6975P-C).", "Our DFT code, HSE06 single point with band energies (8 atoms, 75 k-points, bands at 3 k-points): 88 s on 16 vCPUs (AMD EPYC).", "Our DFT code, r²SCAN single point with band energies (8 atoms, 75 k-points, bands at 4 k-points): 11 s on 4 vCPUs (AMD EPYC).", "Our DFT code, r²SCAN DFPT Γ-point phonons, permittivity and Born charges with their ground state (8 atoms, 5×5×5 k-mesh, 7×7×7 k-mesh for the density and further k-points of its own for the field's response): 1.7 min on 16 vCPUs (AMD EPYC).", "pydefect, finite-size charge corrections, 15 runs: 2 to 3 s each on 4 vCPUs, summing to 36 s.", "Its runs, timed or not, include those on the perfect crystal, and any on an element, but not those behind its hull of competing phases."]}}